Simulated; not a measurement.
{"formula": "BiAl2S4", "space_group": "P4/nnc", "property": "Seebeck coefficient against doping and temperature", "of": {"carriers": "electrons"}, "method": {"name": "Boltzmann equation at a constant relaxation time, on HSE06's bands with spin–orbit coupling, as our own script fitted them to its levels and r²SCAN's", "program": "The DFT code and BoltzTraP2 26.3.1", "known_error": "In our only tests with gaps over 1 eV in r²SCAN, on three oxides and TiCoSb, whose gaps reach 2.2 eV, it fell short of all 14 measured coefficients, typically by a third. Our checks add no k-points between the lines that a note describes, so a value can occasionally be off by several times what they show, above all where many bands cross near an edge, as in a supercell."}, "notes": ["Each mass is that of one parabolic band with as many electrons and the same conductivity or Seebeck coefficient.", "The values without an axis are for grains of all orientations side by side.", "While one sign of carrier conducts, the coefficient depends on how the relaxation time changes with energy, and not on its length. The second set of values has scattering in proportion to the density of states, which in doped crystals missed measurements by more, nearly always falling short, and sometimes had the wrong sign.", "The highest power factor is sought among the dopings of 10¹⁷ to 10²¹ per cm³ that give the coefficient the carriers' own sign, and leave the Fermi level within 0.5 eV of the gap.", "Doping only moves the Fermi level in the static crystal's bands, which is crude at 10²¹ per cm³. Phonon drag and polarons are left out, and whether the crystal can be so doped or so heated isn't calculated.", "The remaining notes are on the crystal's structure and ground state.", "Without spin–orbit coupling, the gap in r²SCAN of a compound of Pb, Bi or Po can be far wider than the real one, as it is in PbTe and Bi₂Te₃.", "With spin–orbit coupling a gap in r²SCAN is usually too narrow, so it needn't be nearer the real one than the gap without."], "values": {"net_doping_per_cm3": [1e+18, 1e+19, 1e+20, 1e+21], "seebeck_coefficient_microvolt_per_K": {"300 K": [-632, -434, -234, -46], "600 K": [-678, -479, -280, -76], "900 K": [-699, -501, -301, -93]}, "seebeck_coefficient_with_scattering_by_density_of_states_microvolt_per_K": {"300 K": [-613, -414, -213, -11], "600 K": [-652, -453, -253, -42], "900 K": [-675, -477, -277, -65]}, "seebeck_coefficient_by_axis_microvolt_per_K": {"a": {"300 K": [-640, -441, -242, -49], "600 K": [-683, -484, -285, -77], "900 K": [-702, -503, -304, -93]}, "c": {"300 K": [-619, -420, -220, -38], "600 K": [-668, -469, -270, -73], "900 K": [-694, -496, -297, -92]}}, "conductivity_over_relaxation_time_1e18_per_ohm_m_s": {"300 K": [0.0096, 0.096, 0.97, 7.7], "600 K": [0.0077, 0.077, 0.75, 5.5], "900 K": [0.0055, 0.055, 0.53, 3.9]}, "conductivity_over_relaxation_time_by_axis_1e18_per_ohm_m_s": {"a": {"300 K": [0.0091, 0.092, 0.94, 8.3], "600 K": [0.0077, 0.077, 0.76, 5.8], "900 K": [0.0056, 0.056, 0.55, 4.1]}, "c": {"300 K": [0.01, 0.1, 1.0, 6.6], "600 K": [0.0075, 0.075, 0.73, 4.9], "900 K": [0.0052, 0.052, 0.5, 3.6]}}, "fermi_level_above_the_conduction_band_bottom_eV": {"300 K": [-0.14, -0.08, -0.01, 0.11], "600 K": [-0.32, -0.2, -0.07, 0.08], "900 K": [-0.52, -0.34, -0.16, 0.05]}, "conductivity_mass_in_electron_masses": {"300 K": [2.9, 2.9, 2.9, 3.7], "600 K": [3.7, 3.7, 3.8, 5.1], "900 K": [5.1, 5.2, 5.3, 7.2]}, "seebeck_mass_in_electron_masses": {"300 K": [2.9, 2.9, 2.8, 1.5], "600 K": [2.1, 2.1, 2.0, 1.3], "900 K": [1.6, 1.6, 1.6, 1.1]}, "highest_power_factor_over_relaxation_time_1e10_W_per_m_K2_s": {"300 K": 5.9, "600 K": 7.2, "900 K": 6.3}, "doping_at_that_power_factor_per_cm3": {"300 K": 2e+20, "600 K": 3e+20, "900 K": 3e+20}, "seebeck_coefficient_at_that_power_factor_microvolt_per_K": {"300 K": -174, "600 K": -193, "900 K": -200}, "gap_of_these_bands_eV": 2.37}, "structure": {"origin_choice": 2, "cell": {"a": 7.621, "c": 11.944}, "sites": [["Bi", "4e", 0.25, 0.25, 0.1188], ["Al", "4c", 0.25, 0.75, 0.75], ["Al", "4d", 0.25, 0.75, 0], ["S", "16k", 0.0895, 0.5944, 0.6251]], "relaxed_in": "r²SCAN", "starting_structure": "a calculated one from the Materials Project"}, "ground_state": {"method": "r²SCAN", "program": "dft", "energy_above_hull_meV_per_atom": 0, "magnetic_order": "none"}, "notes_on_the_results": {"notes": ["The bands are r²SCAN's, corrected by a fit to HSE06's own levels at 34 k-points. Near the edges the fit misses a point that is left out of it by about 3 meV, on average.", "The bands have a gap of 2.37 eV, against a gap of 2.01 eV in r²SCAN with spin–orbit coupling.", "Within 0.3 eV of their bottom, the conduction bands have minima at Γ (one valley).", "The sums count the calculated bands' states within 1.2 eV of the band edges, with BoltzTraP2's limit on the Fermi function's argument (fd._FD_XMAX) set to 60. For the second set, our script finds the mean squared velocity at each energy in bins of 0.005 meV, on up to eight randomly shifted k-meshes.", "BoltzTraP2 interpolated the bands from 315 k-points that symmetry leaves distinct, and misses further points near the edges by about 1 meV. The crystal's lattice planes lie up to 11.9 Å apart, so each k-point near a band edge was put on a line of 16 across the zone, at right angles to those planes. As a check, the sums were repeated with lines of half as many, and with a Fourier series that is smoother from one line to the next, each time with other random shifts. That changes the given tables of Seebeck coefficients and conductivities by 1% or less, with a coefficient's size taken as at least 86 μV/K and at most 500."]}, "run_times": {"this_property": ["r²SCAN+SOC single point with band energies, 6 runs (28 atoms, 18 k-points): from 15 s (bands at 4 k-points) to 77 s (bands at 60 k-points) on 16 vCPUs (AMD EPYC), summing to 3.1 min.", "Gaussian-process model of a hybrid's correction to the bands, 3 runs: 1 to 2 s each on 4 vCPUs, summing to 4 s.", "HSE06+SOC single point with band energies, 4 runs (28 atoms, 8 k-points, light settings): from 89 s (bands at 6 k-points) to 2.2 min (bands at 9 k-points) on 32 vCPUs (AMD EPYC), summing to 7.3 min.", "r²SCAN+SOC single point with band energies, 4 runs (28 atoms, 18 k-points): from 2.2 min to 4.7 min (both of those: bands at 63 k-points) on 16 vCPUs (Intel Xeon), summing to 14 min.", "BoltzTraP2, band interpolation and Boltzmann transport, 3 runs (28 atoms, 16 bands): from 8 s (169 irreducible k-points) to 12 s (315 irreducible k-points) on 4 vCPUs (AMD EPYC), summing to 30 s.", "BoltzTraP2, band interpolation and search for valleys (28 atoms, 16 bands, 71 irreducible k-points): 2 s on 4 vCPUs (AMD EPYC).", "Together these used 8.4 vCPU-hours."]}}